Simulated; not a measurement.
{"formula": "CaZnOSe", "space_group": "P6_3mc", "property": "lattice thermal conductivity", "of": {"temperature_K": 300}, "method": {"name": "the phonons' Boltzmann equation with three-phonon, four-phonon and isotope scattering, and wave-like tunnelling between branches, on forces from r²SCAN", "program": "The DFT code, phono3py 4.13 and FourPhonon 1.3, with our own scripts for the force constants", "known_error": "In our test of r²SCAN near 300 K on 44 crystals that are bonded in three dimensions, it lay typically 13% above single crystals' measured values and 50% above polycrystals', and one in ten was off by a factor of 2."}, "notes": ["The crystal is taken as perfectly ordered, and any mixing of its elements on one kind of site, as in a solid solution, would usually lower the conductivity, and greatly if their masses differ widely.", "The conductivity is a mean over directions, for the perfect lattice as it is at 0 K, whether or not that survives to this temperature.", "The force constants were fitted to the forces in 108 randomly displaced supercells, with Born charges found by perturbation theory with r²SCAN.", "The strongest bonds set the cubic forces' share, which says little of a loosely held atom.", "The carriers' medians are weighted by the heat that each mode carries, and that of the free path needn't be the product of the other two. These medians follow whichever modes still carry the heat, so more scattering can raise them.", "Branches are counted from the lowest at each wavevector.", "The phonons' mesh has 1,445 wavevectors, and a listed mode's share of the heat is that of all its equivalent wavevectors together. The modes nearest Γ also stand for the longer waves that the mesh misses, so their shares, and those of the lowest frequencies, depend on the mesh.", "Tunnelling between branches is in the conductivity, and is left out of the shares of the heat and of the medians.", "Wavevectors q are in the reciprocal axes of the conventional cell.", "The remaining notes are on the crystal's structure and ground state.", "The gap in r²SCAN is typically 20 to 30% too narrow, by our tests."], "caution": "Some of these results are doubtful; see the notes after them.", "structure": {"cell": {"a": 3.862, "c": 11.58}, "sites": [["Ca", "2b", "1/3", "2/3", 0], ["Zn", "2a", 0, 0, 0.2161], ["O", "2a", 0, 0, 0.0522], ["Se", "2b", "1/3", "2/3", 0.3035]], "relaxed_in": "r²SCAN", "starting_structure": "a calculated one, made by putting other elements into a structure from the Materials Project or the Crystallography Open Database and relaxing it with the learned potential PET-OMat"}, "values": {"conductivity_W_per_m_K": 5.3, "conductivity_by_axis_W_per_m_K": {"a": 5.9, "b": 5.9, "c": 4.1}, "isotopically_pure_conductivity_W_per_m_K": 5.4, "conductivity_in_100_nm_grains_W_per_m_K": 3.7, "conductivity_by_axis_within_one_100_nm_grain_W_per_m_K": {"a": 4.3, "b": 4.3, "c": 2.4}, "frequency_below_which_heat_is_carried_in_100_nm_grains_cm-1": {"50%": 77, "90%": 237}, "percent_of_heat_by_the_lowest_three_branches_in_100_nm_grains": 46, "lattice_thermal_diffusivity_mm2_per_s": 2.7, "isochoric_heat_capacity_MJ_per_m3_K": 1.98, "heat_carriers": {"median_free_path_nm": 23, "median_speed_km_per_s": 2.5, "median_lifetime_ps": 9.9, "percent_of_heat_capacity_that_carries_half_the_heat": 1.9}, "frequency_below_which_heat_is_carried_cm-1": {"50%": 58, "90%": 192}, "percent_of_heat_by_frequency_cm-1": {"0 to 50": 42, "50 to 100": 30, "100 to 150": 10, "150 to 200": 9, "200 to 250": 3, "250 to 300": 2, "over 300": 4}, "percent_of_heat_by_branch": {"1": 19, "2": 20, "3": 20, "4": 6, "5": 6, "6": 2, "7 to 24": 27}, "modes_that_carry_the_most_heat": [{"branch": 3, "at": "q = (1/17, 0, 0)", "equivalent_wavevectors": 6, "frequency_cm-1": 31, "speed_km_per_s": 5.1, "lifetime_ps": 56, "percent_of_heat": 5.6}, {"branch": 1, "at": "q = (1/17, 0, 1/5)", "equivalent_wavevectors": 12, "frequency_cm-1": 22, "speed_km_per_s": 2.8, "lifetime_ps": 90, "percent_of_heat": 4.9}, {"branch": 3, "at": "q = (1/17, 0, 1/5)", "equivalent_wavevectors": 12, "frequency_cm-1": 40, "speed_km_per_s": 4.8, "lifetime_ps": 26, "percent_of_heat": 4.2}, {"branch": 2, "at": "q = (1/17, 0, 0)", "equivalent_wavevectors": 6, "frequency_cm-1": 16, "speed_km_per_s": 2.7, "lifetime_ps": 120, "percent_of_heat": 3.3}, {"branch": 3, "at": "q = (0, 0, 1/5)", "equivalent_wavevectors": 2, "frequency_cm-1": 27, "speed_km_per_s": 4.6, "lifetime_ps": 80, "percent_of_heat": 2.5}, {"branch": 2, "at": "q = (1/17, 0, 1/5)", "equivalent_wavevectors": 12, "frequency_cm-1": 22, "speed_km_per_s": 2.6, "lifetime_ps": 36, "percent_of_heat": 1.7}, {"branch": 1, "at": "q = (1/17, 1/17, 2/5)", "equivalent_wavevectors": 12, "frequency_cm-1": 40, "speed_km_per_s": 2.5, "lifetime_ps": 44, "percent_of_heat": 1.4}, {"branch": 2, "at": "q = (2/17, 1/17, 1/5)", "equivalent_wavevectors": 24, "frequency_cm-1": 44, "speed_km_per_s": 2.5, "lifetime_ps": 21, "percent_of_heat": 1.4}], "heat_capacity_weighted_anharmonic_linewidth_percent_of_frequency": 1.7, "cubic_forces_at_classical_thermal_displacements_percent_of_harmonic": 22, "four_phonon_percent_of_heat_carrying_phonons_scattering": 12, "tunnelling_percent_of_conductivity": 2}, "ground_state": {"method": "r²SCAN", "program": "dft", "energy_above_hull_meV_per_atom": 24, "magnetic_order": "none"}, "notes_on_the_results": {"notes": ["The conductivity would be 15% higher without four-phonon scattering, and 2% lower in the relaxation-time approximation.", "Our own correction for the longest sound waves, which phono3py's mesh samples poorly, gives 10% of the conductivity.", "The grains' walls are taken to scatter every phonon. The conductivity in grains includes 0.12 W/(m K) of tunnelling, which was calculated again with the walls' scattering added to the modes' widths. The values by axis within one grain include tunnelling.", "By the fitted force constants, the lowest optical mode at Γ is 56 cm⁻¹, moving the atoms mostly perpendicular to c, with 47% of its kinetic energy on Se and 43% on Zn; and the lowest mode of the waves that double the cell, at A, is 36 cm⁻¹, moving the atoms mostly perpendicular to c, with 41% of its kinetic energy on Se, 36% on Zn and 17% on Ca. Under 40 cm⁻¹ the fit can be off by tens of cm⁻¹, and can hide a weak instability. A mode can be low because its atoms are heavy, so these shares needn't show which atom is held most loosely.", "A separate calculation of its harmonic spectrum, by frozen waves, found no imaginary mode at its own wavevectors."]}, "run_times": {"this_property": ["Drawing of randomly displaced supercells: 1 s on 4 vCPUs (AMD EPYC).", "r²SCAN single point, 110 runs: from 8 s (24 atoms, 4 k-points) to 29 s (40 atoms, 8 k-points) on 4 vCPUs (AMD EPYC), summing to 29 min.", "r²SCAN single point, 2 runs (40 atoms, 10 k-points): 9 to 10 s each on 16 vCPUs (AMD EPYC).", "r²SCAN DFPT permittivity and Born charges with their ground state (8 atoms, 147 k-points, further k-points of its own for the field's response): 53 s on 4 vCPUs (AMD EPYC).", "phono3py and FourPhonon, phonon Boltzmann transport with three-phonon scattering and randomly sampled four-phonon processes, after a fit of force constants to given forces (8 atoms, 1,445 three-phonon q-points): 3.6 min on 16 vCPUs (AMD EPYC).", "Together these used 3.0 vCPU-hours."]}}